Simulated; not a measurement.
{"title": "Surface group's replacement, on hydroxylated wurtzite ZnO(0001), with 5.6 bridging OH per nm²: MeOH replaces a surface OH with OMe, releasing H₂O", "sort": "surface group's replacement", "process": "Steps of this sort occur in a surface's treatment before or during atomic layer deposition. These molecules and this surface are one of many combinations that were calculated for comparison, and need not be a working process.", "equation": "OH* + MeOH → OMe* + H₂O", "notation": "A star marks what is bound to the surface.", "surface": "hydroxylated wurtzite ZnO(0001), with 5.6 bridging OH per nm²", "molecules": ["MeOH, methanol", "H₂O, water"], "series": [{"series": "on several surfaces: MeOH replaces a surface OH with OMe, releasing H₂O", "what_changes": "the surface", "here": "hydroxylated wurtzite ZnO(0001), with 5.6 bridging OH per nm²"}, {"series": "on hydroxylated wurtzite ZnO(0001), with 5.6 bridging OH per nm²: HY replaces a surface OH with Y, releasing H₂O", "what_changes": "the molecule HY", "here": "MeOH"}], "method": {"slab": "The slab was cut from the bulk crystal, with 4 bilayers, of which the lowest 2 are held. It has one OH for every two top Zn, at places that were sought with the learned potential PET-MAD and ranked in r²SCAN+rVV10. Its back has H on half of the O, which fills its bands. The cell has r²SCAN+rVV10's own lattice constants. The slab is undoped, so the field of the crystal's spontaneous polarisation isn't screened by carriers. For this record DFT relaxed all but the 54 held atoms of the slab's 114 (Zn₄₈H₁₂O₅₄), in a periodic cell of 11.17 by 11.17 Å at 120° (1.08 nm²) that is 27.5 Å high.", "dft": "Plane-wave PAW DFT in our DFT code, with a cutoff of 540 eV (around which the plane waves fade out), the Γ point alone, Gaussian smearing of 0.01 eV and a dipole correction. Each gas is one molecule in a box, at the same cutoff. Structures were converged on r²SCAN+rVV10's own forces, to 0.03 eV/Å unless a doubt says otherwise, by our optimiser, in which a learned potential only chooses the next point. Each energy is then a single point with a search for lower electronic states, magnetic ones included. The values in HSE06-D3(BJ), rev-vdW-DF2, RPBE and ωB97M-V are such single points on r²SCAN+rVV10's structures, and not those methods' own minima or saddles. RPBE has no dispersion term, so can put a state that dispersion binds, as it does a large adsorbed molecule, far too high.", "search": "Paths were searched with the potential PET-MAD (PET-MAD-S 1.6, learned from r²SCAN without spin), with D3(BJ) added. From 6 choices of reacting atoms it relaxed 203 poses with the bonds half made, tried to climb from 28 of them to saddles, and drove the bonds from 20 other starts, and found 30 paths, repeats included. The choices were of these sorts: in place of an OH bonded to three Zn, with the molecule's hydrogen going straight to the OH; in place of an OH bonded to three Zn, with the molecule's proton passed on by an OH bonded to three Zn. A second learned potential made 149 further searches for saddles and relaxed 200 poses of the adsorbed gas. 9 of the lowest paths were then tried in DFT. The record gives one that runs downhill from the gas if there is one, and otherwise the lowest, preferring those without side reactions. Each saddle has a negative curvature in DFT, and was followed down on both sides. A lower path, or another reaction altogether, may exist. Any barrier between the gas and the path's start wasn't searched for in DFT.", "zero_point_terms": "They are harmonic, from the vibrations of 16 atoms at and around the reacting bonds, with all the others held. Each is for r²SCAN+rVV10's own states, and needn't suit a method whose value is between others. None is given for a value whose free molecule isn't wholly among those atoms.", "warnings": "The optimiser's points go through the program's interface for dynamics, which can warn of a trajectory's energy whenever the search jumps to an unrelated structure. A real change of electronic state at a given structure shows against its single point, and is then listed as a doubt."}, "known_errors": ["This sort of step hasn't been checked against measurements. Where 17 of our saddles' energies from the gas were set against experiments, mostly for small molecules on silicon and metals, r²SCAN+rVV10 was off by 0.38 eV on average (70% of their mean size), and too low in 16. On the same structures the error was 0.30 eV (55%) in rev-vdW-DF2, 0.28 eV (51%) in RPBE.", "In 97 random steps of this kind, searched with one potential, a second search with twice the tries found a path more than 0.1 eV lower, or one with no barrier, in 16, where barriers averaged 0.9 eV. Three slower ones hadn't ended, and neither search can find a mechanism that wasn't among its routes.", "On our structures, mostly of non-metals, VASP's single points repeated 133 of r²SCAN+rVV10's barriers to 0.008 eV on average (1% of their mean size), and 159 reaction energies to 0.012 eV (1%). A finer k-mesh moved such values by under 0.01 eV on average (under 1%), and by 0.17 eV at most.", "Energies are electronic ones, extrapolated to no smearing, with no zero-point, thermal or entropy terms and no spin–orbit coupling. They hold for this slab and coverage, and the slab's size wasn't varied for this case."], "doubts": ["Some of these results are doubtful; see the notes after them."], "reacting_bonds": {"site_and_mechanism": "in place of an OH bonded to three Zn, with the molecule's hydrogen going straight to the OH", "bonds_to_form": ["H120–O106", "Zn102–O116"], "bonds_to_break": ["O116–H120"], "bonds_free_to_break_or_stay": ["Zn92–O106", "Zn94–O106", "Zn102–O106"]}, "outcome": "One saddle was found on the path. The path's largest rise is from the adsorbed complex to the products apart.", "values": [{"quantity": "barrier"}, {"quantity": "saddle's energy from the gas"}, {"quantity": "reverse barrier"}, {"quantity": "largest rise"}, {"quantity": "adsorption energy", "definition": "The energy of the adsorbed complex less that of the reactants apart. It's negative where the gas binds, before it reacts. Places near the reacting sites were searched, and DFT also began from the lowest pose of a separate search over the whole face.", "eV": {"r²SCAN+rVV10": -1.31, "HSE06-D3(BJ)": -1.32, "rev-vdW-DF2": -1.18, "RPBE": -0.65, "ωB97M-V": -1.2}, "agreement": "The slab's 4 methods with dispersion agree on the sign, and span 0.14 eV, or 11% of r²SCAN+rVV10's value. RPBE, without dispersion, has the same sign as r²SCAN+rVV10."}, {"quantity": "reaction energy"}, {"quantity": "reaction energy to the lowest product found"}, {"quantity": "reaction energy before anything leaves"}, {"quantity": "desorption energy of what leaves"}], "notes": ["No rate is given, since the barrier or the vibrations that were calculated don't support one."], "states": {"about": "All of these are r²SCAN+rVV10's, unless a key names another method. An atom's number is its place in the cell, and a bonded neighbour is any atom within about 1.3 times the sum of the covalent radii, which at a saddle can be a mere contact. Energies count from the surface before the step, with any arriving gas far away. An imaginary wavenumber is from DFT's curvature along a direction that the optimiser's model gave, so its size is a lower limit. Stiff vibrations are the harmonic ones above 1300 cm⁻¹, of the atoms around the reacting bonds alone. A slab's gap and edges are those of the whole thin slab at its k-points, surface states and underside included, so they aren't the material's own. Where a molecule has no bound empty level, its LUMO is a state of its box. The dipole is the whole cell's, and is positive where its positive end is on top.", "in_order": [{"state": "the surface before the step", "is": "a minimum", "lengths_Å": {"Zn92–O106": 2.2, "Zn94–O106": 2.21, "Zn102–O106": 2.09}, "stiff_vibrations_per_cm": [3833], "bonded_neighbours_Å": {"Zn92": "O85 1.98, O83 2.05, O80 2.06, O106 2.20, O103 2.20", "Zn94": "O90 1.98, O80 2.05, O82 2.05, O105 2.20, O106 2.21", "Zn102": "O85 1.94, O90 1.94, O84 1.95, O106 2.09", "O106": "H112 0.96, Zn102 2.09, Zn92 2.20, Zn94 2.21"}, "bader_charges_e": {"Zn92": 1.34, "Zn94": 1.34, "Zn102": 1.29, "O106": -1.25}, "gap_eV": {"r²SCAN+rVV10": 1.57, "HSE06-D3(BJ)": 2.86}, "band_edges_from_the_vacuum_eV": {"r²SCAN+rVV10": {"highest_filled": -4.23, "lowest_empty": -2.67}, "HSE06-D3(BJ)": {"highest_filled": -4.99, "lowest_empty": -2.13}}, "dipole_e_Å": 0.35}, {"state": "the arriving gas", "is": "a molecule of CH₄O", "lengths_Å": {"O116–H120": 0.96}, "stiff_vibrations_per_cm": [1361, 3832], "bonded_neighbours_Å": {"O116": "H120 0.96, C115 1.42", "H120": "O116 0.96"}, "bader_charges_e": {"O116": -1.11, "H120": 0.56}, "homo_lumo_gap_eV": {"r²SCAN+rVV10": 6.43, "HSE06-D3(BJ)": 7.07}}, {"state": "the adsorbed complex", "is": "a minimum off the path, the lowest that was found with the gas whole, which may lie at another site", "energy_eV": -1.31, "lengths_Å": {"O116–H120": 1.06, "O116–Zn91": 2.04, "H120–O108": 1.42}, "stiff_vibrations_per_cm": [1545, 2023, 3833], "bonded_neighbours_Å": {"Zn91": "O87 1.96, O82 1.98, O79 1.98, O116 2.04", "O108": "H114 0.96, Zn101 1.97", "O116": "H120 1.06, C115 1.42, Zn91 2.04", "H120": "O116 1.06"}, "bader_charges_e": {"Zn91": 1.31, "O108": -1.24, "O116": -1.21, "H120": 0.65, "sum over the atoms from the gas": -0.02}, "gap_eV": {"r²SCAN+rVV10": 1.62, "HSE06-D3(BJ)": 2.93}, "dipole_e_Å": 0.08, "other_bonds_since_the_reactants": "Zn91–O116, Zn93–O105 and Zn102–O105 formed, and Zn91–O105, Zn91–O108, Zn93–O104, Zn94–O105 and Zn96–O108 parted"}, {"state": "the path's start", "is": "a minimum", "energy_eV": -1.03, "lengths_Å": {"H120–O106": 1.46, "Zn102–O116": 2.08, "O116–H120": 1.04, "Zn92–O106": 2.16, "Zn94–O106": 2.2, "Zn102–O106": 3.09}, "stiff_vibrations_per_cm": [1532, 2384, 3832], "bonded_neighbours_Å": {"Zn92": "O85 1.99, O80 2.05, O83 2.05, O106 2.16, O103 2.26", "Zn94": "O90 1.99, O80 2.05, O82 2.05, O106 2.20, O105 2.24", "Zn102": "O84 1.91, O90 1.93, O85 1.94, O116 2.08", "O106": "H112 0.96, Zn92 2.16, Zn94 2.20", "O116": "H120 1.04, C115 1.42, Zn102 2.08", "H120": "O116 1.04"}, "bader_charges_e": {"Zn92": 1.34, "Zn94": 1.34, "Zn102": 1.3, "O106": -1.24, "O116": -1.21, "H120": 0.64, "sum over the atoms from the gas": -0.03}, "gap_eV": {"r²SCAN+rVV10": 1.6, "HSE06-D3(BJ)": 2.91}, "dipole_e_Å": 0.35}, {"state": "the saddle", "is": "a saddle", "energy_eV": -0.99, "lengths_Å": {"H120–O106": 1.36, "Zn102–O116": 2.04, "O116–H120": 1.09, "Zn92–O106": 2.0, "Zn94–O106": 2.83, "Zn102–O106": 3.28}, "angles_deg": {"O116–H120–O106": 169, "Zn92–O106–H120": 108, "Zn94–O106–H120": 90, "Zn102–O106–H120": 43, "H120–O116–Zn102": 100, "O106–Zn102–O116": 48}, "imaginary_wavenumber_per_cm": 41, "stiff_vibrations_per_cm": [1570, 1797, 3848], "bonded_neighbours_Å": {"Zn92": "O85 2.00, O106 2.00, O83 2.02, O80 2.11", "Zn94": "O90 1.98, O80 1.98, O82 2.01, O105 2.11", "Zn102": "O84 1.93, O90 1.93, O85 1.94, O116 2.04", "O106": "H112 0.96, Zn92 2.00", "O116": "H120 1.09, C115 1.42, Zn102 2.04", "H120": "O116 1.09"}, "bader_charges_e": {"Zn92": 1.34, "Zn94": 1.32, "Zn102": 1.3, "O106": -1.24, "O116": -1.21, "H120": 0.64}, "gap_eV": {"r²SCAN+rVV10": 1.61, "HSE06-D3(BJ)": 2.92}, "dipole_e_Å": 0.26}, {"state": "the path's end", "is": "a minimum", "energy_eV": -1.24, "lengths_Å": {"H120–O106": 1.02, "Zn102–O116": 1.95, "O116–H120": 1.56, "Zn92–O106": 2.02, "Zn94–O106": 3.69, "Zn102–O106": 3.49}, "stiff_vibrations_per_cm": [1703, 2640, 3162], "bonded_neighbours_Å": {"Zn92": "O85 1.97, O80 1.98, O83 1.99, O106 2.02", "Zn94": "O90 1.97, O82 2.00, O80 2.01, O105 2.03", "Zn102": "O90 1.95, O116 1.95, O84 1.96, O85 1.99", "O106": "H112 1.00, H120 1.02, Zn92 2.02", "O116": "C115 1.41, Zn102 1.95", "H120": "O106 1.02"}, "bader_charges_e": {"Zn92": 1.3, "Zn94": 1.3, "Zn102": 1.3, "O106": -1.27, "O116": -1.21, "H120": 0.64}, "gap_eV": {"r²SCAN+rVV10": 1.62, "HSE06-D3(BJ)": 2.93}, "dipole_e_Å": -0.27, "other_bonds_since_the_reactants": "Zn91–O105 and Zn92–O103 parted"}, {"state": "the surface after the step", "is": "a minimum", "lengths_Å": {"Zn102–O116": 1.91}, "bonded_neighbours_Å": {"Zn92": "O85 1.95, O83 1.99, O80 2.01, O103 2.12", "Zn94": "O90 1.97, O82 2.02, O105 2.03, O80 2.04", "Zn102": "O116 1.91, O90 1.95, O84 1.97, O85 1.98", "O116": "C115 1.39, Zn102 1.91"}, "bader_charges_e": {"Zn92": 1.3, "Zn94": 1.3, "Zn102": 1.29, "O116": -1.22}, "gap_eV": {"r²SCAN+rVV10": 1.34, "HSE06-D3(BJ)": 2.59}, "band_edges_from_the_vacuum_eV": {"r²SCAN+rVV10": {"highest_filled": -4.9, "lowest_empty": -3.56}, "HSE06-D3(BJ)": {"highest_filled": -5.67, "lowest_empty": -3.07}}, "dipole_e_Å": -0.21, "other_bonds_since_the_reactants": "Zn91–O105 parted"}, {"state": "the leaving gas", "is": "a molecule of H₂O", "lengths_Å": {"H120–O106": 0.96}, "stiff_vibrations_per_cm": [1641, 3812, 3913], "bonded_neighbours_Å": {"O106": "H120 0.96, H112 0.96", "H120": "O106 0.96"}, "bader_charges_e": {"O106": -1.13, "H120": 0.57}, "homo_lumo_gap_eV": {"r²SCAN+rVV10": 7.22, "HSE06-D3(BJ)": 7.97}}]}, "structures": {"about": "Positions in Å of the reacting groups and the atoms that hold them, with the vacuum along +z. The slab is periodic in its plane, so two bonded atoms may be printed a cell apart. The minima and saddles are r²SCAN+rVV10's.", "the path's start": "O80 1.84 6.41 14.86; O82 1.80 3.18 14.97; O83 1.80 9.64 14.97; O84 -3.95 6.42 14.85; O85 -1.03 7.95 14.72; O90 -1.01 4.88 14.68; Zn92 0.75 7.99 15.60; Zn94 0.76 4.84 15.59; Zn102 -2.07 6.40 15.22; O103 -0.28 9.65 16.72; O105 -0.28 3.21 16.72; O106 0.41 6.43 17.06; H112 1.01 6.41 17.81; C115 -2.69 7.22 18.05; O116 -2.04 6.21 17.30; H117 -2.51 7.10 19.12; H118 -2.36 8.23 17.75; H119 -3.77 7.14 17.87; H120 -1.01 6.31 17.38", "the saddle": "O80 1.79 6.35 14.91; O82 1.82 3.11 14.92; O83 1.80 9.65 14.99; O84 -3.92 6.42 14.88; O85 -1.00 8.00 14.73; O90 -1.03 4.91 14.65; Zn92 0.78 8.04 15.64; Zn94 0.77 4.74 15.46; Zn102 -2.03 6.44 15.27; O103 -0.35 9.83 16.75; O105 -0.24 3.35 16.69; O106 0.53 6.90 17.27; H112 0.91 7.22 18.09; C115 -2.66 7.27 18.04; O116 -1.85 6.37 17.31; H117 -2.40 7.25 19.10; H118 -2.55 8.31 17.68; H119 -3.71 6.98 17.93; H120 -0.80 6.63 17.41", "the path's end": "O80 1.78 6.28 14.95; O82 1.79 3.07 14.94; O83 1.79 9.69 14.97; O84 -3.88 6.41 14.90; O85 -0.98 8.05 14.74; O90 -1.06 4.95 14.57; Zn92 0.88 7.98 15.42; Zn94 0.69 4.66 15.43; Zn102 -1.98 6.46 15.39; O103 -0.53 10.10 16.92; O105 -0.43 3.68 16.82; O106 0.55 7.78 17.40; H112 0.15 8.68 17.50; C115 -2.54 6.82 18.18; O116 -1.58 6.31 17.29; H117 -2.20 6.74 19.22; H118 -2.77 7.88 17.99; H119 -3.50 6.27 18.10; H120 -0.27 7.15 17.44"}, "notes_on_the_results": {"doubts": ["The old group bridged, but at the path's end O116 has no bond to Zn92 and Zn94. ", "One of the potential's lowest adsorbed complexes reacted as DFT relaxed it, by this step or another, so there may be a way with no barrier, or a deeper well before the saddle.", "At the saddle none of the step's own bonds is clearly forming or breaking: each is either well beyond a bond's length or little changed by the unstable mode, in which H112 moves most. So it's either a very loose saddle or that of another motion on the way, such as a group's turning. Values that rest on it are this path's, and a better path may lie lower.", "In the adsorbed complex, from which the barrier counts, the gas is bonded to Zn91 and not to the reacting site. It binds there by 1.31 eV in r²SCAN+rVV10, so much of that value may be its release, and not the reaction's own barrier."]}, "run_times": ["search for the step's paths with the learned potential PET-MAD and D3(BJ) (120 atoms): 4,279 s on 16 vCPUs (AMD EPYC).", "first guesses at the step's saddles with the learned potential PET-MAD and D3(BJ) (120 atoms): 283 s on 16 vCPUs (Intel Xeon).", "searches for saddles and their ends with a learned potential, and not DFT, 3 runs (120 atoms): 20 to 225 s each on one shared H100.", "turning groups about their bonds, with no energies: 2 s on 4 vCPUs (Intel Xeon).", "relaxations with a learned potential, and not DFT, 2 runs (117 to 120 atoms): 14 to 43 s each on one shared H100.", "checks of the proposed structures with the learned potential PET-MAD and D3(BJ), 2 runs (120 atoms): 31 to 311 s each on 8 vCPUs (AMD EPYC).", "r²SCAN+rVV10 relaxation in our DFT code, with the learned potential PET-MAD choosing the steps, 12 runs (114 to 120 atoms): 33 to 204 s each on 16 vCPUs (AMD EPYC, AMD EPYC 9755, Intel Xeon).", "r²SCAN+rVV10 single point in our DFT code, with a search for lower electronic states, 15 runs (114 to 120 atoms): 41 to 122 s each on 16 vCPUs (AMD EPYC, AMD EPYC 9755, Intel Xeon, Intel Xeon 6975P-C).", "r²SCAN+rVV10 relaxation of a molecule in our DFT code, with the learned potential PET-MAD choosing the steps, 2 runs (3 to 6 atoms): 11 to 16 s each on 8 vCPUs (AMD EPYC).", "r²SCAN+rVV10 single point of a molecule in our DFT code, with a search for lower electronic states, 2 runs (3 to 6 atoms): 13 to 18 s each on 8 vCPUs (AMD EPYC).", "r²SCAN+rVV10 search for saddles and their ends in our DFT code, with the learned potential PET-MAD choosing the steps (120 atoms): 4,685 s on 16 vCPUs (Intel Xeon).", "search for the lowest product with the learned potential PET-MAD and D3(BJ) (120 atoms): 380 s on 16 vCPUs (Intel Xeon).", "rev-vdW-DF2 single point in our DFT code, with a search for lower electronic states, 2 runs (114 to 117 atoms): 48 to 56 s each on 16 vCPUs (AMD EPYC).", "RPBE single point in our DFT code, with a search for lower electronic states, 2 runs (114 to 117 atoms): 32 to 33 s each on 16 vCPUs (AMD EPYC).", "HSE06-D3(BJ) single point in our DFT code, with a search for lower electronic states (117 atoms): 19 s on one H100.", "ωB97M-V single point in our DFT code, with a search for lower electronic states (117 atoms): 27 s on one H100.", "rev-vdW-DF2 single point of a molecule in our DFT code, with a search for lower electronic states, 2 runs (3 to 6 atoms): 13 to 15 s each on 8 vCPUs (AMD EPYC, Intel Xeon).", "RPBE single point of a molecule in our DFT code, with a search for lower electronic states, 2 runs (3 to 6 atoms): 7 to 8 s each on 8 vCPUs (AMD EPYC, Intel Xeon).", "HSE06-D3(BJ) single point of a molecule in our DFT code, with a search for lower electronic states, 2 runs (3 to 6 atoms): 14 to 16 s each on 8 vCPUs (AMD EPYC).", "ωB97M-V single point of a molecule in our DFT code, with a search for lower electronic states, 2 runs (3 to 6 atoms): 50 to 165 s each on 8 vCPUs (Intel Xeon).", "HSE06-D3(BJ) single point in our DFT code, with a search for lower electronic states (114 atoms): 16 s on one H200.", "ωB97M-V single point in our DFT code, with a search for lower electronic states (114 atoms): 21 s on one H200.", "rev-vdW-DF2 single points on 5 structures in our DFT code, with a search for lower electronic states (120 atoms): 393 s on 16 vCPUs (AMD EPYC 9755).", "RPBE single points on 5 structures in our DFT code, with a search for lower electronic states (120 atoms): 260 s on 16 vCPUs (AMD EPYC 9755).", "HSE06-D3(BJ) single points on 5 structures in our DFT code, with a search for lower electronic states (120 atoms): 67 s on one H100.", "ωB97M-V single points on 5 structures in our DFT code, with a search for lower electronic states (120 atoms): 113 s on one H100.", "r²SCAN+rVV10 force constants by finite differences in our DFT code, 6 runs (114 to 120 atoms): 644 to 1,587 s each on 16 vCPUs (AMD EPYC 9755, Intel Xeon, Intel Xeon Platinum 8488C).", "r²SCAN+rVV10 force constants by finite differences in our DFT code, 2 runs (3 to 6 atoms): 40 to 57 s each on 8 vCPUs (AMD EPYC, AMD EPYC 9755).", "search for paths from the adsorbed complex with the learned potential PET-MAD and D3(BJ) (120 atoms): 8,042 s on 8 vCPUs (AMD EPYC 9755).", "r²SCAN+rVV10 search for a saddle in our DFT code, with the learned potential PET-MAD choosing the steps (120 atoms): 149 s on 16 vCPUs (AMD EPYC 9755)."]}